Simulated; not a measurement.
{"formula": "Ca3NF3", "space_group": "Pm-3m", "property": "phonon spectrum", "method": {"name": "harmonic phonons by finite displacements in r²SCAN", "program": "The DFT code for the forces and phonopy 4.13 for the interpolation, with our own scripts for the force constants and sums", "known_error": "In our tests of r²SCAN on insulators without moments, the highest optical frequency at Γ, without any longitudinal shift, was typically 1.3% from the measured one (91 crystals) and the entropy at 298 K 1.2% (62), with nine in ten within about 6 and 4%, but one soft polar mode was 30% too low."}, "notes": ["The force constants are from frozen waves at 6 distinct wavevectors, on a superlattice that is at least 16 Å across.", "The LO–TO splitting is from Born charges and ε∞ found by perturbation theory with r²SCAN.", "The optical frequencies at Γ are without the shift of the longitudinal modes.", "The sums over the modes are given whether or not the crystal survives to each temperature, and leave out anharmonicity and thermal expansion.", "An instability between the calculated wavevectors could be missed, as could a weak one to a uniform strain.", "The Debye temperature is that of a Debye spectrum with the same mean frequency, and can lie far from the usual one, which rests on the sound waves.", "The dispersion's lines are in the reciprocal axes of the conventional cell, and run from Γ up to the wave that doubles the primitive cell. A point with * is interpolated, which is least sure for the lowest branches, and can make a real mode imaginary. At ζ = 0 the longitudinal modes have their shift for that direction.", "The remaining notes are on the crystal's structure and ground state.", "The gap in r²SCAN is typically 20 to 30% too narrow, by our tests."], "structure": {"cell": {"a": 4.78}, "sites": [["Ca", "3c", 0, 0.5, 0.5], ["N", "1b", 0.5, 0.5, 0.5], ["F", "3d", 0.5, 0, 0]], "relaxed_in": "r²SCAN", "starting_structure": "a calculated one, made by putting other elements into a structure from the Materials Project or the Crystallography Open Database and relaxing it with the learned potential PET-OMat"}, "values": {"has_imaginary_modes": false, "highest_frequency_cm-1": 550, "optical_frequencies_at_gamma_cm-1": [142, 142, 142, 151, 151, 151, 255, 255, 255, 260, 260, 260, 295, 295, 295, 378, 378, 378], "highest_longitudinal_frequency_at_gamma_cm-1": 548, "frequencies_at_zone_boundary_cm-1": {"X": [98, 98, 126, 126, 139, 190, 190, 203, 241, 252, 256, 256, 264, 264, 274, 274, 275, 378, 378, 396, 524], "M": [103, 135, 156, 167, 167, 175, 212, 220, 220, 241, 257, 257, 260, 264, 264, 275, 326, 381, 402, 501, 501], "R": [117, 117, 117, 124, 124, 217, 222, 222, 252, 252, 252, 262, 262, 262, 306, 306, 306, 402, 493, 493, 493]}, "dispersion_cm-1": {"(ζ, 0, 0)": {"ζ = 0": [0, 0, 0, 142, 142, 142, 151, 151, 152, 255, 255, 260, 260, 260, 288, 295, 295, 329, 378, 378, 548], "ζ = 1/8*": [34, 34, 65, 143, 143, 152, 154, 154, 158, 255, 255, 261, 261, 264, 287, 293, 293, 337, 379, 379, 550], "ζ = 1/4*": [65, 65, 114, 139, 139, 166, 166, 173, 177, 256, 256, 261, 261, 270, 283, 286, 286, 358, 379, 379, 547], "ζ = 3/8*": [88, 88, 131, 131, 135, 182, 182, 194, 212, 257, 257, 263, 263, 270, 274, 278, 278, 379, 379, 383, 534], "ζ = 1/2": [98, 98, 126, 126, 139, 190, 190, 203, 241, 252, 256, 256, 264, 264, 274, 274, 275, 378, 378, 396, 524]}, "(ζ, ζ, 0)": {"ζ = 0": [0, 0, 0, 142, 142, 142, 151, 151, 152, 255, 255, 260, 260, 260, 288, 295, 295, 329, 378, 378, 548], "ζ = 1/8*": [49, 59, 83, 146, 146, 151, 154, 156, 171, 254, 256, 261, 261, 266, 289, 291, 292, 334, 379, 398, 545], "ζ = 1/4": [96, 99, 139, 147, 155, 159, 161, 177, 229, 249, 258, 261, 262, 270, 273, 277, 296, 355, 379, 444, 532], "ζ = 3/8*": [106, 136, 140, 163, 167, 167, 186, 205, 238, 251, 258, 260, 262, 263, 265, 276, 309, 379, 386, 485, 513], "ζ = 1/2": [103, 135, 156, 167, 167, 175, 212, 220, 220, 241, 257, 257, 260, 264, 264, 275, 326, 381, 402, 501, 501]}, "(ζ, ζ, ζ)": {"ζ = 0": [0, 0, 0, 142, 142, 142, 151, 151, 152, 255, 255, 260, 260, 260, 288, 295, 295, 329, 378, 378, 548], "ζ = 1/8*": [66, 66, 99, 140, 149, 149, 166, 166, 175, 255, 255, 259, 265, 265, 287, 287, 296, 330, 399, 399, 541], "ζ = 1/4*": [106, 106, 132, 145, 145, 164, 211, 211, 234, 249, 249, 256, 263, 263, 278, 278, 297, 345, 444, 444, 528], "ζ = 3/8*": [118, 118, 122, 134, 134, 202, 221, 221, 253, 253, 253, 261, 261, 264, 290, 290, 299, 378, 481, 481, 510], "ζ = 1/2": [117, 117, 117, 124, 124, 217, 222, 222, 252, 252, 252, 262, 262, 262, 306, 306, 306, 402, 493, 493, 493]}}, "density_of_states": {"bin_width_cm-1": 40, "percent_of_modes": [0, 1, 7, 16, 9, 8, 31, 9, 3, 4, 3, 3, 4, 2]}, "mean_frequency_cm-1": 254, "mean_frequency_by_element_cm-1": {"Ca": 224, "N": 427, "F": 226}, "debye_temperature_of_the_mean_frequency_K": 487, "widest_gap_cm-1": 0, "zero_point_energy_meV_per_atom": 47.2, "vibrational_free_energy_meV_per_atom": {"50 K": 47, "100 K": 45, "200 K": 34, "298 K": 14, "600 K": -89, "1000 K": -283}, "vibrational_entropy_J_per_K_mol_atoms": {"50 K": 1.0, "100 K": 5.5, "200 K": 15.8, "298 K": 24.0, "600 K": 40.2, "1000 K": 52.6}, "isochoric_heat_capacity_J_per_K_mol_atoms": {"50 K": 3.1, "100 K": 10.5, "200 K": 18.8, "298 K": 21.7, "600 K": 24.1, "1000 K": 24.6}, "isochoric_specific_heat_at_298_K_J_per_g_K": 0.796, "mean_on_site_force_constant_N_per_m": {"Ca": 137, "N": 158, "F": 63}, "rms_displacement_along_one_axis_at_298_K_Å": {"Ca": 0.081, "N": 0.074, "F": 0.11}, "rms_displacement_along_one_axis_at_0_K_Å": {"Ca": 0.047, "N": 0.056, "F": 0.067}}, "ground_state": {"method": "r²SCAN", "program": "dft", "energy_above_hull_meV_per_atom": 33, "magnetic_order": "none"}, "notes_on_the_results": {"notes": ["The zone's boundary is listed only where a wave doubles the cell. The softest mode there has 74% of its kinetic energy on Ca and 19% on F, and moves the atoms mostly across the wavevector.", "The spectrum has no gap wider than 6 cm⁻¹."]}, "run_times": {"this_property": ["r²SCAN single point, 11 runs: from 5 s (7 atoms, 128 k-points) to 20 s (14 atoms, 4×4×4 k-mesh) on 4 vCPUs (AMD EPYC), summing to 2.8 min.", "r²SCAN single point, 7 runs (28 atoms, 32 k-points): 12 to 14 s each on 16 vCPUs (AMD EPYC), summing to 90 s.", "r²SCAN DFPT permittivity and Born charges with their ground state (7 atoms, 128 k-points, further k-points of its own for the field's response): 12 s on 4 vCPUs (AMD EPYC).", "phonopy, phonon spectrum and thermal properties from given force constants (7 atoms): 1 s on 4 vCPUs (AMD EPYC).", "phonopy, phonon density of states from given force constants (7 atoms): 2 s on 4 vCPUs (AMD EPYC).", "phonopy, phonon dispersion from given force constants (7 atoms): 1 s on 4 vCPUs (AMD EPYC).", "Together these used 36 vCPU-minutes."]}}